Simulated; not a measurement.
{"formula": "Cs2CrCl4F2", "space_group": "C2/m", "property": "electric field gradients and quadrupole couplings", "method": {"name": "r²SCAN+U+rVV10 (U = 1 eV on Cr)", "program": "dft", "known_error": "In our tests on 74 crystals, none a known magnet or with a U, 83 quadrupole couplings lay typically 10% from the measured ones, but small ones can be far off, and in four salts with nearly degenerate d orbitals Fe's Mössbauer splittings were mostly 1.6 to 3 times too large."}, "notes": ["The gradients are for atoms at rest. Vzz is the tensor's principal value of largest size. A coupling is the size of eQVzz/h, for the isotope's tabulated quadrupole moment Q (Stone, IAEA, INDC(NDS)-0833, 2021).", "The gradients are those of the magnetic state, whose order, uneven filling of the orbitals or slight distortion can give a site a gradient or an asymmetry that the structure's symmetry forbids. Where it makes a site's atoms differ, the largest is given. An NQR line leaves out the hyperfine field of that order, which would split it.", "The remaining notes are on the crystal's structure and ground state.", "In our tests on five chlorides and bromides, the gap in r²SCAN with a U was up to 1.5 eV too narrow. We have tested no fluoride, whose gap may be several eV too narrow.", "r²SCAN+U+rVV10 can choose the wrong magnetic order, or give one to a crystal that really has none."], "caution": "The crystal's structure or ground state is in some doubt; see the notes after the results.", "values": {"sites": {"Cs": {"Vzz_1e21_V_per_m2": 4.51, "asymmetry": 0.8, "isotope": "133Cs", "quadrupole_coupling_size_MHz": 0.374, "highest_NQR_line_MHz": 0.075}, "Cr": {"Vzz_1e21_V_per_m2": 8.76, "asymmetry": 0.54, "isotope": "53Cr", "quadrupole_coupling_size_MHz": 31.8, "highest_NQR_line_MHz": 16.7}, "Cl": {"Vzz_1e21_V_per_m2": 14.7, "asymmetry": 0.1, "Vzz_axis": "towards a neighbouring Cr", "isotope": "35Cl", "quadrupole_coupling_size_MHz": 29.1, "highest_NQR_line_MHz": 14.6}, "F": {"Vzz_1e21_V_per_m2": 8.6, "asymmetry": 0.76}}}, "structure": {"cell": {"a": 11.605, "b": 6.987, "c": 5.718, "beta": 100.99}, "sites": [["Cs", "4i", 0.3302, 0, 0.6643], ["Cr", "2a", 0, 0, 0], ["Cl", "8j", 0.09, 0.2351, 0.8129], ["F", "4i", 0.1237, 0, 0.2431]], "relaxed_in": "r²SCAN+U+rVV10 (U = 1 eV on Cr)", "starting_structure": "a calculated one from the Alexandria database"}, "ground_state": {"method": "r²SCAN+U+rVV10", "program": "dft", "energy_above_hull_meV_per_atom": 84, "magnetic_order": "ferromagnetic", "kind_of_order_is_decided_in_this_method": false}, "notes_on_the_results": {"notes": ["Among the atoms of Cl, Vzz lies along 2 different directions.", "By Löwdin's projections, Cl's p orbital along the axis of Vzz holds 1.64 electrons, and the two across it 1.86 each on average. These counts move charge from anions to cations, so they compare only between sites with like neighbours, and to about 0.03 electron. In our tests such counts followed large changes of a gradient, but not always those of about 10%.", "The remaining notes are on the crystal's structure and ground state.", "The magnetic order is undecided, since the lowest states are too close to rank with confidence.", "The gap depends on the order: in r²SCAN+U+rVV10 and on the same k-points, another state, with opposed spins and no net moment, has a gap that is 0.06 eV wider.", "The electrons with a U may settle in several states, and this is the lowest that a search found in this cell."]}, "run_times": {"this_property": ["r²SCAN+U+rVV10 single point with electric field gradients (9 atoms, 252 k-points, spin-polarised): 37 s on 16 vCPUs (Intel Xeon).", "r²SCAN+U+rVV10 single point (9 atoms, 252 k-points, spin-polarised): 54 s on 16 vCPUs (Intel Xeon).", "Together these used 24 vCPU-minutes."]}}